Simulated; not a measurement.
{"formula": "Ag2CdSiTe3S", "space_group": "Cm", "property": "band gap", "method": {"name": "HSE06, without phonons or spin–orbit coupling, but for the values that name the coupling", "program": "dft", "known_error": "In our tests on 80 compounds of Cu or Ag, HSE06 missed the measured gap by 0.35 eV on average, and was usually too narrow."}, "notes": ["The change that spin–orbit coupling makes to the gap is from HSE06 made self-consistent with it.", "Coordinates of k are in the reciprocal axes of the conventional cell."], "structure": {"cell": {"a": 8.512, "b": 8.705, "c": 7.389, "beta": 124}, "sites": [["Ag", "4b", 0, 0.221, 0], ["Cd", "2a", 0.5042, 0, 0.465], ["Si", "2a", 0.0198, 0, 0.4628], ["Te", "2a", 0.6597, 0, 0.2077], ["Te", "4b", 0.1175, 0.2275, 0.7153], ["S", "2a", 0.1288, 0, 0.2621]], "relaxed_in": "r²SCAN+rVV10", "starting_structure": "a calculated one from the Open Quantum Materials Database"}, "values": {"band_gap_eV": 1.19, "gap_type": "indirect", "valence_top_at": "zone-boundary point k = (1, 0, −0.5)", "conduction_bottom_at": "Γ", "least_direct_gap_eV": 1.27, "least_direct_gap_at": "Γ", "band_gap_with_spin_orbit_eV": 1.14, "gap_type_with_spin_orbit": "indirect, but nearly direct", "least_direct_gap_with_spin_orbit_eV": 1.16}, "ground_state": {"method": "r²SCAN+rVV10", "program": "dft", "energy_above_hull_meV_per_atom": 63, "band_gap_eV": 0.72, "band_gap_with_spin_orbit_eV": 0.68, "magnetic_order": "none"}, "run_times": {"this_property": ["HSE06 single point with band energies (8 atoms, 75 k-points, bands at 3 k-points): 26 s on 16 vCPUs (AMD EPYC).", "HSE06 single point (8 atoms, 75 k-points): 58 s on 16 vCPUs (AMD EPYC).", "HSE06 single point (8 atoms, 16 k-points): 6 s on 16 vCPUs (AMD EPYC).", "HSE06+SOC single point (8 atoms, 16 k-points): 38 s on 16 vCPUs (AMD EPYC).", "Together these used 34 vCPU-minutes."]}}